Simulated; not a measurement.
{"formula": "K2TeBr4", "space_group": "I4/mmm", "property": "orbital make-up of the electronic states", "method": {"name": "r²SCAN+rVV10, with Löwdin's projections of the states", "program": "our DFT code", "known_error": "In our tests on 61 crystals, our DFT code and VASP agreed within 0.05 eV on a centre and 1 point on a share nine times in ten, but another choice of orbitals often changes a share by 10 to 60% of itself, and typically moves a centre by 0.1 eV, or by 0.3 for an early metal's d and 0.7 for a metal's p."}, "notes": ["Our DFT code projects the states on free atoms' orbitals, made orthogonal by Löwdin's method, and our own script averages over energy, so counts and shares are approximate.", "A shell's centre is the mean energy of the middle 80% of its filled states, over all its element's atoms, and its marks are the means around their 10% and 90% points. Its count includes its share of the bonds, so a formally empty shell has one too.", "Energies are from the valence-band top, and states are counted down to −17 eV. A shell may have gaps between its marks, so its centre is a mean and needn't be a level. Weight in a distant band can pull a mark far out, and the centre too.", "The shares of the highest filled and the lowest empty state are means over any states that are degenerate with them. Those within 0.3 eV can differ, since a flatter band nearby can outweigh that state.", "The rest of the states lies in shells that aren't named, such as most elements' outer s, or in no orbital, as between the atoms. Most metals' empty p shells aren't projected on, so their neighbours' counts and shares take in part of that weight.", "These states are calculated without spin–orbit coupling, which would split Br 4p and Te 5p.", "The remaining notes are on the crystal's structure and ground state.", "The gap of a halide in r²SCAN+rVV10 is typically 25 to 35% too narrow, by our tests."], "structure": {"cell": {"a": 7.632, "c": 8.272}, "sites": [["K", "4d", 0, 0.5, 0.25], ["Te", "2a", 0, 0, 0], ["Br", "8h", 0.2559, 0.2559, 0]], "relaxed_in": "r²SCAN+rVV10", "starting_structure": "a calculated one from the Alexandria database"}, "values": {"filled_shells": {"K 3p": {"electrons_per_atom": 6.0, "centre_eV": -13.29, "lower_mark_eV": -13.3, "upper_mark_eV": -13.2}, "Te 5s": {"electrons_per_atom": 2.0, "centre_eV": -10.27, "lower_mark_eV": -13.0, "upper_mark_eV": -4.4}, "Te 5p": {"electrons_per_atom": 3.6, "centre_eV": -2.57, "lower_mark_eV": null, "upper_mark_eV": -0.1}, "Br 4p": {"electrons_per_atom": 5.5, "centre_eV": -2.52, "lower_mark_eV": -4.2, "upper_mark_eV": -1.5}}, "shares_within_0.3_eV_of_the_valence_band_top_percent": {"Te 5p": 72, "Br 4p": 27, "the rest": 1}, "shares_within_0.3_eV_of_the_conduction_band_bottom_percent": {"Te 5p": 56, "Br 4p": 34, "the rest": 10}, "shares_of_the_highest_filled_state_percent": {"Te 5p": 79, "Br 4p": 21}, "shares_of_the_lowest_empty_state_percent": {"Te 5p": 56, "Br 4p": 31, "the rest": 12}}, "ground_state": {"method": "r²SCAN+rVV10", "program": "our DFT code", "energy_above_hull_meV_per_atom": 45, "magnetic_order": "none"}, "notes_on_the_results": {"notes": ["Part of Te 5p lies far down, among the s bands, which pull its lower mark down to −6.8 eV, so that isn't given as a value.", "The highest energy at which K 3p holds most of the states is −13.13 eV, and the next band begins 2.50 eV above that."]}, "run_times": {"this_property": ["Our DFT code, r²SCAN+rVV10 single point with density of states (7 atoms, 5×5×5 k-mesh, 11×11×11 k-mesh for the density of states): 17 s on 16 vCPUs (Intel Xeon)."]}}